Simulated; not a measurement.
{"material": "amorphous SiO₂/largely crystalline HfO₂ with an oxide layer of 75% Ca and 25% Sc", "family": "dipole layers between amorphous silica and largely crystalline hafnia", "design": {"dopant": "Ca", "codopant": "Sc", "share": 25}, "added_cations_1e14_per_cm2": {"Ca": 5.44, "Sc": 1.81}, "method": "Learned potentials made this structure. NEP89 quenched the two films, and PET-MAD relaxed them, and then, with every mass set to 25 u, melted the middle of the stack at 5000 K, held it at 3200 K for 4.5 ps, cooled it to 1400 K in 9 ps and then to 100 K, and relaxed it. r²SCAN at 500 eV (PAW, Γ point, dipole correction) then relaxed it for up to 12 steps, towards 0.12 eV/Å. Atoms tagged 0 stayed where the potentials put them, and those tagged 2 moved as one body. The undoped stacks' and crystalline oxides' values were calculated beforehand in the DFT code, with the same PAW files. A threshold shift is the vacuum step of a blank, which is the same stack with a layer of HfO₂, less this stack's.", "check_against_measurements": "This method missed its check: for six elements, differences between mean shifts were 0.32 V off, where 0.25 was allowed and predicting no change gives 0.44. That supports a large change's direction, and not its size. The other quantities are unchecked. No measured shift was compared for Ca. Measured with Sc alone, in other stacks: −0.05 V for a whole film of its oxide, with fixed charge taken out (Adachi et al., ECS Transactions 11(4), 157, 2007).", "limits": "There is no silicon channel, gate metal or fixed charge, and the layer was put at the interface by hand. The potentials have no explicit long-range electrostatics. PET-MAD's energies favour large dipoles more than r²SCAN's do, so it probably exaggerates differences between layers. The slab's free faces can set its gap. The melt's height is fixed by an assumed volume for each oxide, which the added thickness mostly repeats.", "note": "This is one small glass. Its step scatters from glass to glass by 0.6 to 1.2 V, depending on the layer, so only the mean of many is a prediction. A state's shares are as the DFT code divides it among the atoms, and another division would give other shares.", "zero_of_the_shifts": "The blank only adds HfO₂ to HfO₂, which should shift nothing, yet its vacuum step lies 0.26 ± 0.05 V from that of the stack with no layer, for an unknown cause. So the zero of these shifts is unsure by about that much, and those from the blank were mostly more negative than the measured ones.", "threshold_shift_of_all_cells_V": {"mean": -0.64, "standard_error": 0.078, "cells": 128, "mean_from_the_stack_with_no_layer": -0.376}, "r2SCAN": {"vacuum_step_hafnia_less_silica_eV": -0.96, "slab_gap_eV": 4.295, "highest_filled_state_shares": {"O": 0.94, "Si": 0.01, "Hf": 0.04, "Sc": 0.0, "Ca": 0.0}, "lowest_empty_state_shares": {"O": 0.4, "Si": 0.0, "Hf": 0.59, "Sc": 0.0, "Ca": 0.01}, "threshold_shift_V": -0.455, "largest_force_left_eV_per_angstrom": 0.6, "dopants": {"Ca": {"effective_coordination_number": 4.91, "oxygen_bond_angstrom": 2.335, "share_of_its_oxygens_on_Si": 0.48, "share_of_its_oxygens_on_Hf": 0.72}, "Sc": {"effective_coordination_number": 4.45, "oxygen_bond_angstrom": 2.057, "share_of_its_oxygens_on_Si": 0.22, "share_of_its_oxygens_on_Hf": 0.78}}, "Si_O_Si_bridges": 41, "oxygens_on_one_Si": 14, "O_O_bonds": 0}, "structure_from_the_learned_potentials": {"cell_angstrom": [10.5, 10.5, 29.0], "elements": "O O O O O Si Si O Si Si Si O Si Si O O O Si O Si Si O O Si Si Si O O O O O Si O O O O O O O O Si O O O Si O O O O O O O O Si O O O Si Si O Si Si Si O Si O Si O O O O O Hf O O O Hf O Hf O O O O O O O Hf O O O Hf Hf O O O O Hf O O O O O O Hf Hf O Hf O Hf O O Hf O O Hf Hf O O Hf O Hf O Hf O Hf O Hf O O Hf O Hf O O Hf O O O O O O O Hf Hf O O O Sc O Ca Ca O Ca Ca O Ca O Sc Ca O O", "tags": "10101100000011110010110100110001001100111010000101011100101101001011011021122222121211221221222121211111111222211122211221121112221212122121121111111111111111111", "positions_angstrom": [[9.485, 7.431, 10.342], [6.463, 9.793, 5.448], [8.418, 6.156, 12.394], [7.145, 3.904, 5.829], [5.763, 6.368, 12.968], [9.325, 0.803, 9.204], [5.062, 9.721, 6.286], [4.737, 3.018, 6.372], [2.286, 0.317, 6.366], [1.471, 7.931, 7.635], [6.609, 5.971, 8.721], [3.157, 4.156, 8.102], [1.885, 4.953, 12.303], [8.594, 6.167, 10.777], [1.255, 8.146, 9.234], [0.966, 3.711, 12.762], [5.326, 6.929, 8.347], [5.747, 4.28, 6.564], [0.848, 8.758, 11.791], [3.699, 2.698, 7.562], [0.165, 8.572, 10.326], [4.939, 3.524, 10.904], [3.79, 0.089, 5.73], [10.0, 4.827, 16.405], [8.681, 3.822, 6.397], [6.807, 9.943, 8.715], [9.942, 10.024, 10.045], [5.376, 10.19, 12.855], [4.597, 8.189, 6.176], [6.177, 4.528, 8.115], [0.676, 4.201, 8.741], [4.045, 2.304, 10.298], [8.748, 3.639, 8.017], [8.982, 10.395, 5.509], [2.464, 2.722, 10.149], [7.045, 6.08, 10.263], [1.889, 9.407, 7.077], [8.011, 6.479, 8.001], [9.754, 2.193, 9.956], [7.714, 0.768, 9.066], [2.146, 4.139, 9.421], [4.516, 2.015, 8.781], [9.528, 0.888, 17.768], [9.978, 0.842, 7.725], [9.97, 1.032, 6.109], [5.452, 10.163, 7.825], [8.366, 7.775, 5.686], [1.037, 6.293, 12.676], [2.732, 6.909, 7.382], [2.478, 8.118, 14.03], [0.962, 0.732, 5.502], [6.125, 2.398, 16.094], [4.024, 0.997, 11.225], [1.158, 7.827, 13.19], [9.45, 2.54, 5.75], [2.49, 1.681, 7.239], [7.336, 8.505, 12.45], [7.912, 9.303, 6.027], [6.645, 9.875, 11.802], [6.369, 9.427, 10.21], [9.066, 6.73, 6.741], [7.224, 7.032, 13.178], [4.341, 6.862, 7.037], [4.889, 5.607, 6.132], [4.185, 0.876, 12.854], [9.337, 5.275, 6.059], [9.743, 3.674, 9.281], [7.724, 0.521, 11.967], [0.046, 7.358, 7.071], [2.211, 5.178, 10.671], [9.263, 4.706, 10.471], [7.828, 9.237, 7.661], [9.606, 9.382, 22.012], [6.905, 3.923, 13.614], [4.153, 2.514, 19.884], [0.219, 0.632, 21.732], [6.938, 7.631, 23.103], [5.786, 2.381, 23.542], [4.347, 2.38, 22.023], [2.978, 9.373, 23.485], [9.474, 9.204, 19.824], [0.534, 5.882, 23.548], [4.583, 2.382, 13.398], [5.787, 5.885, 23.542], [10.184, 6.401, 16.579], [4.064, 3.966, 17.776], [6.939, 4.132, 23.108], [2.977, 5.876, 23.496], [4.185, 9.26, 19.841], [0.22, 4.13, 21.736], [9.604, 2.382, 22.015], [7.872, 7.804, 19.49], [2.941, 0.63, 21.537], [5.467, 4.13, 21.726], [2.978, 2.372, 23.501], [0.762, 3.864, 16.012], [9.605, 5.882, 22.011], [9.372, 2.393, 19.939], [0.535, 2.379, 23.552], [8.905, 5.948, 19.791], [6.943, 2.31, 19.333], [4.27, 0.627, 17.867], [6.222, 7.338, 18.492], [5.422, 2.262, 18.022], [5.124, 5.809, 17.766], [7.649, 7.161, 14.714], [2.96, 7.619, 19.393], [5.468, 7.628, 21.717], [4.35, 5.878, 22.022], [2.944, 7.618, 21.536], [8.226, 2.385, 23.48], [0.181, 7.928, 18.243], [1.626, 1.344, 16.272], [5.356, 5.61, 15.816], [1.687, 7.627, 23.121], [1.685, 4.127, 23.128], [8.194, 4.132, 21.523], [1.65, 9.073, 18.943], [5.171, 4.243, 12.719], [8.194, 0.636, 21.523], [6.935, 0.632, 23.106], [8.65, 8.13, 17.655], [9.158, 8.254, 15.674], [8.226, 9.382, 23.473], [2.921, 3.999, 19.429], [1.55, 2.662, 18.953], [8.241, 0.635, 19.259], [2.942, 4.119, 21.544], [0.536, 9.379, 23.549], [4.351, 9.378, 22.014], [6.819, 0.403, 17.615], [1.687, 0.628, 23.124], [8.377, 10.005, 15.032], [0.222, 7.632, 21.727], [8.246, 4.013, 19.356], [5.787, 9.382, 23.535], [8.226, 5.885, 23.475], [0.451, 8.848, 16.524], [8.197, 7.629, 21.52], [3.913, 7.608, 17.583], [6.861, 9.556, 19.628], [5.465, 0.632, 21.721], [0.37, 2.269, 17.418], [5.391, 9.368, 18.122], [2.915, 0.519, 13.75], [6.748, 4.544, 17.972], [4.072, 5.798, 19.776], [6.66, 0.341, 15.646], [1.421, 6.414, 18.921], [2.378, 9.846, 15.695], [9.215, 4.109, 13.152], [9.549, 4.003, 17.779], [9.382, 10.056, 12.939], [2.296, 2.713, 14.538], [8.835, 4.488, 15.326], [4.592, 7.482, 14.734], [10.28, 8.216, 13.957], [6.843, 4.223, 15.605], [2.594, 0.576, 19.362], [5.376, 9.36, 15.983], [3.279, 4.87, 13.157]]}, "structure_after_r2SCAN": {"cell_angstrom": [10.5, 10.5, 29.0], "elements": "O O O O O Si Si O Si Si Si O Si Si O O O Si O Si Si O O Si Si Si O O O O O Si O O O O O O O O Si O O O Si O O O O O O O O Si O O O Si Si O Si Si Si O Si O Si O O O O O Hf O O O Hf O Hf O O O O O O O Hf O O O Hf Hf O O O O Hf O O O O O O Hf Hf O Hf O Hf O O Hf O O Hf Hf O O Hf O Hf O Hf O Hf O Hf O O Hf O Hf O O Hf O O O O O O O Hf Hf O O O Sc O Ca Ca O Ca Ca O Ca O Sc Ca O O", "tags": "10101100000011110010110100110001001100111010000101011100101101001011011021122222121211221221222121211111111222211122211221121112221212122121121111111111111111111", "positions_angstrom": [[9.405, 7.437, 10.344], [6.463, 9.793, 5.448], [8.343, 5.984, 12.368], [7.145, 3.904, 5.829], [5.692, 6.062, 12.957], [9.318, 0.793, 9.201], [5.062, 9.721, 6.286], [4.737, 3.018, 6.372], [2.286, 0.317, 6.366], [1.471, 7.931, 7.635], [6.609, 5.971, 8.721], [3.157, 4.156, 8.102], [1.794, 4.807, 12.255], [8.561, 6.146, 10.777], [1.225, 8.089, 9.225], [0.925, 3.492, 12.609], [5.326, 6.929, 8.347], [5.747, 4.28, 6.564], [0.824, 8.669, 11.735], [3.699, 2.698, 7.562], [0.11, 8.551, 10.287], [4.81, 3.45, 10.964], [3.79, 0.089, 5.73], [9.964, 3.972, 16.072], [8.681, 3.822, 6.397], [6.807, 9.943, 8.715], [9.982, 9.997, 9.914], [5.668, 10.34, 12.844], [4.597, 8.189, 6.176], [6.177, 4.528, 8.115], [0.676, 4.201, 8.741], [4.002, 2.222, 10.295], [8.748, 3.639, 8.017], [8.982, 10.395, 5.509], [2.42, 2.624, 10.08], [7.019, 6.068, 10.256], [1.889, 9.407, 7.077], [8.011, 6.479, 8.001], [9.732, 2.195, 9.962], [7.703, 0.785, 9.055], [2.148, 4.083, 9.408], [4.516, 2.015, 8.781], [9.298, -0.194, 17.382], [9.978, 0.842, 7.725], [9.97, 1.032, 6.109], [5.452, 10.163, 7.825], [8.366, 7.775, 5.686], [0.809, 6.084, 12.514], [2.732, 6.909, 7.382], [2.337, 7.791, 13.839], [0.962, 0.732, 5.502], [5.975, 1.502, 15.715], [4.027, 0.872, 11.174], [0.996, 7.609, 13.018], [9.45, 2.54, 5.75], [2.49, 1.681, 7.239], [7.063, 8.242, 12.47], [7.912, 9.303, 6.027], [6.881, 9.722, 11.812], [6.468, 9.405, 10.222], [9.066, 6.73, 6.741], [7.117, 6.784, 13.179], [4.341, 6.862, 7.037], [4.889, 5.607, 6.132], [4.26, 0.735, 12.791], [9.337, 5.275, 6.059], [9.749, 3.665, 9.259], [8.158, 0.14, 11.992], [0.046, 7.358, 7.071], [2.231, 5.084, 10.669], [9.251, 4.704, 10.417], [7.828, 9.237, 7.661], [9.44, 8.352, 21.539], [6.884, 3.396, 13.277], [3.926, 1.533, 19.389], [0.053, -0.398, 21.259], [6.772, 6.602, 22.63], [5.62, 1.352, 23.069], [4.181, 1.35, 21.55], [2.812, 8.344, 23.012], [9.258, 8.197, 19.435], [0.368, 4.853, 23.075], [4.342, 2.25, 13.385], [5.621, 4.856, 23.069], [10.125, 5.519, 16.334], [3.84, 2.986, 17.276], [6.773, 3.103, 22.635], [2.811, 4.847, 23.023], [4.013, 8.237, 19.334], [0.054, 3.1, 21.262], [9.438, 1.352, 21.542], [7.645, 6.805, 19.047], [2.775, -0.399, 21.064], [5.301, 3.1, 21.253], [2.812, 1.343, 23.028], [0.837, 3.131, 15.936], [9.439, 4.852, 21.538], [9.199, 1.405, 19.443], [0.369, 1.35, 23.079], [8.786, 4.957, 19.309], [6.723, 1.369, 18.888], [3.872, -0.352, 17.292], [6.026, 6.382, 17.947], [5.134, 1.237, 17.612], [4.959, 4.785, 17.241], [7.629, 6.784, 14.684], [2.856, 6.512, 18.952], [5.302, 6.598, 21.244], [4.184, 4.848, 21.549], [2.778, 6.588, 21.063], [8.06, 1.356, 23.007], [0.015, 6.799, 17.955], [0.668, 0.521, 15.204], [5.25, 4.558, 15.266], [1.521, 6.598, 22.648], [1.519, 3.097, 22.655], [8.028, 3.102, 21.05], [1.448, 7.871, 18.828], [5.09, 4.06, 12.82], [8.028, -0.394, 21.05], [6.769, -0.397, 22.632], [8.518, 7.204, 17.322], [9.072, 7.938, 15.53], [8.06, 8.353, 23.0], [2.643, 3.044, 18.904], [1.434, 1.526, 18.29], [7.974, -0.358, 18.842], [2.776, 3.09, 21.071], [0.37, 8.35, 23.076], [4.185, 8.349, 21.541], [6.464, -0.518, 17.257], [1.521, -0.402, 22.65], [8.228, 9.626, 14.906], [0.056, 6.603, 21.254], [8.045, 3.022, 18.918], [5.621, 8.352, 23.062], [8.06, 4.856, 23.002], [0.419, 8.009, 16.446], [8.031, 6.6, 21.047], [3.694, 6.513, 17.058], [6.646, 8.544, 19.186], [5.299, -0.398, 21.248], [0.011, 1.3, 16.946], [5.192, 8.365, 17.637], [3.101, 0.128, 13.688], [6.611, 3.639, 17.511], [4.014, 4.724, 19.307], [6.333, -0.47, 15.16], [1.398, 5.148, 18.582], [2.368, 9.376, 15.427], [9.074, 3.732, 12.666], [9.286, 2.982, 17.284], [9.789, 10.245, 13.398], [2.128, 2.303, 14.283], [8.917, 3.605, 14.879], [4.088, 6.629, 14.586], [10.174, 8.058, 13.826], [6.876, 3.261, 15.273], [2.315, -0.538, 18.965], [5.128, 8.459, 15.546], [3.13, 4.825, 13.186]]}, "run_times": ["melt and quench of 2 cells with the learned potential PET-MAD, 64 runs (161 atoms): 2,062 to 7,058 s each on 4 vCPUs (AMD EPYC, Intel Xeon).", "r²SCAN relaxation, 128 runs (161 atoms): 92 to 856 s each on 16 vCPUs (AMD EPYC, Intel Xeon).", "HSE06 single point, 4 runs (161 atoms): 427 to 442 s each on 16 vCPUs (AMD EPYC)."]}